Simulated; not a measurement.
{"formula": "In2ZrS3", "space_group": "P2_1/m", "property": "lattice thermal conductivity", "of": {"temperature_K": 300}, "method": {"name": "the phonons' Boltzmann equation with three-phonon, four-phonon and isotope scattering, and wave-like tunnelling between branches, on forces from r²SCAN+rVV10", "program": "The DFT code, phono3py 4.13 and FourPhonon 1.3, with our own scripts for the force constants", "known_error": "In our tests near 300 K, some in PBEsol, crystals that were too anharmonic for this method or had imaginary modes came out at 0.3 to 4 times the measured value."}, "notes": ["The crystal is taken as perfectly ordered, and any mixing of its elements on one kind of site, as in a solid solution, would usually lower the conductivity, and greatly if their masses differ widely.", "An element's sites are numbered in the order in which the structure lists them.", "Wavevectors q are in the reciprocal axes of the conventional cell."], "caution": "Some of these results are doubtful; see the notes after them.", "values": {"conductivity_W_per_m_K": null}, "structure": {"cell": {"a": 8.875, "b": 3.709, "c": 9.068, "beta": 99.95}, "sites": [["In", "2e", -0.0043, 0.25, 0.1807], ["In", "2e", 0.751, 0.25, 0.5501], ["Zr", "2e", 0.4094, 0.25, 0.8257], ["S", "2e", 0.1516, 0.25, 0.6613], ["S", "2e", 0.4959, 0.25, 0.3281], ["S", "2e", 0.6767, 0.25, 0.0057]], "relaxed_in": "r²SCAN+rVV10", "starting_structure": "a guess, made by putting other elements into another crystal's structure, and relaxing or resizing it with learned potentials"}, "ground_state": {"method": "r²SCAN+rVV10", "program": "dft", "energy_above_hull_meV_per_atom": 32, "magnetic_order": "none"}, "notes_on_the_results": {"notes": ["The conductivity isn't settled, since at 300 K the calculated widths of its phonons are on average 9.1% of their frequencies, and we trust this perturbation theory only up to 8%. Without four-phonon scattering, whose calculated rates are unsure once they are so high, the mean width would be 5.9%. The fitted force constants give no imaginary phonon.", "Much of the heat would pass by tunnelling between modes, which this method overestimates in a crystal of weakly bound layers, chains or molecules. The solution itself came to 0.51 W/(m K), as a mean over directions. That and the figures below may be far off, and count as no values. In our tests, crystals that were too anharmonic mostly came out at 0.4 to 0.9 times their measured conductivities, but CuI at 4 times. The force constants were fitted to the forces in 118 randomly displaced supercells, without the long-range forces of Born charges, for which the crystal's gap in r²SCAN+rVV10 is too narrow.", "By direction, the solution came to 0.26 W/(m K) along a, 0.95 along b and 0.32 along c, and its principal values are 0.24, 0.36 and 0.95. The lowest lies 23° from a. The lowest isn't settled, since much of it is tunnelling between modes, which this method overestimates across weakly bound layers or chains. The middle principal value, 0.36, may be too high, since 42% of it is tunnelling between modes, which this method overestimates across weakly bound chains or molecules.", "The heat capacity is 1.59 MJ/(m³ K). In displacements as large as classical thermal motion's, the cubic forces are 22% of the harmonic ones. The strongest bonds set that figure, which says little of a loosely held atom. Over all the modes, most of which carry little heat, the phonons' widths are on average 9.1% of their frequencies, and would be 5.9% without four-phonon scattering. Four-phonon collisions make 24% of the scattering of those that carry the heat.", "Half of the heat is carried by phonons below 39 cm⁻¹, and nine tenths below 223, in a spectrum that reaches 328. Half is carried by free paths of over 1.9 nm, in modes that hold 2.1% of the heat capacity. Half is carried by phonons that are faster than 1.7 km/s, and half by those that live longer than 1.6 ps. These medians follow whichever modes still carry the heat, so more scattering can raise them.", "By frequency, in steps of 50 cm⁻¹ from zero, the shares of the heat are 54, 14, 11, 8, 7 and 5%, with 1% above 300. By branch, counted from the lowest at each wavevector, the first 6 carry 14, 17, 18, 1, 2 and 2%, and the other 30 together 46%.", "These are the 8 modes with the largest shares of the heat on this mesh of 735 wavevectors, each with its number of equivalent wavevectors, its frequency, speed and lifetime, and their joint share: branch 3 at q = (0, 1/15, 0), ×2, 23 cm⁻¹, 3.3 km/s, 21 ps, 5.1%; branch 3 at q = (1/7, 0, 0), ×2, 17 cm⁻¹, 3.2 km/s, 13 ps, 2.5%; branch 3 at q = (0, 0, 1/7), ×2, 15 cm⁻¹, 2.9 km/s, 15 ps, 2.3%; branch 3 at q = (1/7, 1/15, 0), ×4, 24 cm⁻¹, 3.0 km/s, 7.0 ps, 2.2%; branch 2 at q = (1/7, 1/15, 0), ×4, 18 cm⁻¹, 2.1 km/s, 11 ps, 1.8%; branch 2 at q = (0, 1/15, 0), ×2, 14 cm⁻¹, 2.1 km/s, 17 ps, 1.7%; branch 2 at q = (1/7, 0, −1/7), ×2, 12 cm⁻¹, 2.0 km/s, 20 ps, 1.5%; branch 3 at q = (0, 1/15, 1/7), ×4, 27 cm⁻¹, 2.8 km/s, 5.2 ps, 1.4%. The modes nearest Γ also stand for the longer waves that the mesh misses, so their shares, and those of the lowest frequencies, depend on the mesh. The four-phonon rates are sampled at random, so the lifetime and share of a mode that is scattered mostly that way can be far off.", "It would be 27% higher without four-phonon scattering, the same with one isotope of each element, and 1% lower by relaxation times, which treat every collision as resisting the flow. Tunnelling between modes gives 32% of it, or 0.17 W/(m K), which is left out of the shares of the heat above. Our own correction for the longest sound waves, which phono3py's mesh samples poorly, gives 8% of the conductivity. In grains of 100 nm, whose walls scatter every phonon, it is 0.48 W/(m K), or 94% as much. That includes 0.17 W/(m K) of tunnelling, which was calculated again with the walls' scattering added to the modes' widths. Of the heat in those grains, tunnelling aside, half is carried below 52 cm⁻¹ and nine tenths below 224, and the lowest three branches carry 43%. Tunnelling isn't calculated again for the mean values without four-phonon scattering and with one isotope of each element, but is held at 0.17 W/(m K).", "By the fitted force constants, the lowest optical mode at Γ is 34 cm⁻¹, moving the atoms mostly along b, with 95% of its kinetic energy on In (50% on In2 and 44% on In1); and the lowest mode of the waves that double the cell, at q = (1/2, 0, 0), is 11 cm⁻¹, moving the atoms mostly along b, with 58% of its kinetic energy on In (30% on In1 and 28% on In2), 22% on S and 20% on Zr. Under 40 cm⁻¹ the fit can be off by tens of cm⁻¹, and can hide a weak instability. A mode can be low because its atoms are heavy, so these shares needn't show which atom is held most loosely.", "At 300 K its phonons are strongly damped. Heat then also shifts their frequencies, which is left out, and can change the value by a third or more.", "In its harmonic spectrum, by frozen waves, a mode at Γ or on the zone's boundary is too soft, beside the calculation's noise, to be sure of its frequency or that it's real.", "The remaining notes are on the crystal's structure and ground state.", "The crystal's relaxation moved far from the starting structure.", "In r²SCAN+rVV10, a gap as narrow as this crystal's is often half the real one, or less."]}, "run_times": {"this_property": ["Drawing of randomly displaced supercells: 1 s on 4 vCPUs (Intel Xeon).", "r²SCAN+rVV10 single point, 122 runs: from 12 s (36 atoms, 3×3×3 k-mesh) to 53 s (60 atoms, 32 k-points) on 16 vCPUs, summing to 56 min.", "phono3py and FourPhonon, phonon Boltzmann transport with three-phonon scattering and randomly sampled four-phonon processes, after a fit of force constants to given forces (12 atoms, 735 three-phonon q-points): 5.5 min on 16 vCPUs (AMD EPYC).", "Together these used 16 vCPU-hours."]}}